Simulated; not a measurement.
{"formula": "SrRhTeO6", "space_group": "P-31c", "property": "relaxed structure and formation energy", "method": {"name": "r²SCAN", "program": "dft", "known_error": "On oxides and halides in our tests, it missed measured formation enthalpies by 0.07 eV per atom and volumes by 1% on average. Its competing phases and elements may have used any of our builds. Put on one zero, their energies agreed within 0.13 meV per atom in nine of ten, but about one magnetic run in fifty ended in another state."}, "notes": ["A learned potential took the relaxation's first steps, and DFT finished it. No distortion of lower symmetry was looked for, except any that an order of spins or orbitals brings, so the crystal may be unstable against one.", "The values with spin–orbit coupling rest on a further run, with no atom moved and the spins started along c. All the others leave it out.", "The hull is built from a list of measured and predicted phases of these elements, in the same method. Most of those were relaxed by a learned potential and then loosely by DFT, which in a few left the potential's cell as it was.", "In our tests the cohesive energies of 22 transition metals missed by 0.4 eV per atom on average, and a compound carries its elements' errors in proportion.", "The formation energy is relative to fcc Sr (ferromagnetic in r²SCAN, unlike the real metal; the moments lower that metal by about 8 meV per Sr atom), fcc Rh, trigonal Te and O₂ molecules.", "Our list of phases has no other structure of this formula, so none was compared.", "The magnetic orders were compared without spin–orbit coupling, which is strong on Rh, and can change which is lowest.", "r²SCAN can choose the wrong magnetic order, or give one to a crystal that really has none."], "caution": "Some of these results are doubtful; see the notes after them.", "values": {"formation_energy_eV_per_atom": -1.618, "energy_above_hull_meV_per_atom": 9, "cohesive_energy_eV_per_atom": 4.57, "band_gap_eV": 0.32, "gap_is_direct": false, "least_direct_gap_eV": 0.46, "density_g_per_cm3": 5.42, "volume_Å3_per_atom": 14.1, "magnetic_order": "ferromagnetic", "kind_of_order_is_decided_in_this_method": false, "net_moment_μB_per_formula_unit": 1.0, "formation_energy_with_spin_orbit_eV_per_atom": -1.612, "band_gap_with_spin_orbit_eV": 0.31, "dimensions_of_bonding": 3, "is_polar": false, "nearest_neighbours_Å": {"Te–O": 1.94, "Rh–O": 1.99, "Sr–O": 2.53}, "neighbours": {"Sr": "6 O at 2.53 Å [SrO₆ octahedron, angles 84 to 96°]", "Rh": "6 O at 1.99 Å [RhO₆ octahedron, angles 79 to 96°]", "Te": "6 O at 1.94 Å [TeO₆ octahedron, angles 82 to 96°]", "O": "1 Te at 1.94 Å, 1 Rh at 1.99 Å (Te–O–Rh 100°) and 1 Sr at 2.53 Å"}, "lowest_mixture_of_other_formulas": [{"formula": "SrTeO4", "space_group": "Pbcn", "share_of_atoms": 0.667, "formation_energy_eV_per_atom": -1.962, "structure_is_from": "the Materials Project"}, {"formula": "RhO2", "space_group": "P4_2/mnm", "share_of_atoms": 0.333, "formation_energy_eV_per_atom": -0.956, "structure_is_from": "the Materials Project"}], "energy_above_that_mixture_meV_per_atom": 9}, "structure": {"cell": {"a": 5.209, "c": 10.8}, "sites": [["Sr", "2b", 0, 0, 0], ["Rh", "2c", "1/3", "2/3", 0.25], ["Te", "2d", "2/3", "1/3", 0.25], ["O", "12i", 0.0073, 0.3778, 0.6494]], "relaxed_in": "r²SCAN", "before_relaxation": {"source": "a calculated one from the Alexandria database", "space_group": "P-31c", "cell": {"a": 5.281, "c": 10.891}, "sites": [["Sr", "2b", 0, 0, 0], ["Rh", "2c", "1/3", "2/3", 0.25], ["Te", "2d", "2/3", "1/3", 0.25], ["O", "12i", 0.0067, 0.3762, 0.649]]}}, "notes_on_the_results": {"notes": ["Through its 6 O, Sr shares corners with 6 Rh and 6 Te. Through its 6 O, Rh shares edges with 3 Te, and corners with 6 Sr. Through its 6 O, Te shares edges with 3 Rh, and corners with 6 Sr.", "The magnetic order is undecided, since the lowest states are too close to rank with confidence.", "The gap depends on the order: in r²SCAN and on the same k-points, another state, with opposed spins and no net moment, has a gap that is 0.10 eV wider.", "A distortion to a lower symmetry strains the crystal by up to 1.5% and shifts atoms by up to 0.04 Å, which is averaged out in the structure that is given. Before that averaging, Rh has 6 O (2 at 1.94 and 4 at 2.02 Å).", "The band gap is indirect, from M to Γ. Both edges of the gap belong to the minority spin. The least direct gap within one spin lies at M.", "Without a U, the gap in r²SCAN of a compound with moments on an open d shell can be several times too narrow."]}, "run_times": {"relaxation_and_ground_state": ["The learned potential PET-MAD, first guess at the structure, which DFT may not use (18 atoms): 13 s on 4 vCPUs (Intel Xeon).", "r²SCAN single point, 3 runs (18 atoms): from 11 s (147 k-points, light settings) to 19 s (48 k-points, spin-polarised) on 4 vCPUs (AMD EPYC), summing to 44 s.", "r²SCAN single point, 22 runs (spin-polarised): from 7 s (18 atoms, 147 k-points, light settings) to 51 s (36 atoms, 96 k-points, light settings) on 16 vCPUs (AMD EPYC), summing to 5.8 min.", "r²SCAN relaxation, 4 runs (spin-polarised): from 15 s (18 atoms, 196 k-points, 5 steps) to 72 s (36 atoms, 40 k-points, 9 steps) on 16 vCPUs (AMD EPYC), summing to 2.9 min.", "r²SCAN single point with band energies, 3 runs (18 atoms, spin-polarised): from 10 s (50 k-points, bands at 16 k-points) to 32 s (147 k-points, bands at 152 k-points) on 16 vCPUs (AMD EPYC), summing to 57 s.", "r²SCAN+SOC single point with band energies (18 atoms, 50 k-points, bands at 16 k-points): 30 s on 16 vCPUs (AMD EPYC).", "Together these used 2.8 vCPU-hours."]}}